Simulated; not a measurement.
{"formula": "La9B3C6Br5", "space_group": "Pmmn", "property": "orbital make-up of the electronic states", "method": {"name": "r²SCAN, with Löwdin's projections of the states", "program": "our DFT code", "known_error": "In our tests on 61 crystals, our DFT code and VASP agreed within 0.05 eV on a centre and 1 point on a share nine times in ten, but another choice of orbitals often changes a share by 10 to 60% of itself, and typically moves a centre by 0.1 eV, or by 0.3 for an early metal's d and 0.7 for a metal's p."}, "notes": ["Our DFT code projects the states on free atoms' orbitals, made orthogonal by Löwdin's method, and our own script averages over energy, so counts and shares are approximate.", "A shell's centre is the mean energy of the middle 80% of its filled states, over all its element's atoms, and its marks are the means around their 10% and 90% points. Its count includes its share of the bonds, so a formally empty shell has one too.", "Energies are from the Fermi level, and states are counted down to −12 eV, or −17 for La 5d, B 2p, C 2p and Br 4p. A shell may have gaps between its marks, so its centre is a mean and needn't be a level. Weight in a distant band can pull a mark far out, and the centre too.", "Densities of states are of both spins, and are converged to about 5%, except beside narrow peaks and in dips. Those at the Fermi level are averaged over about 0.1 eV, so beside a steep edge they take in its tail.", "The rest of the states lies in shells that aren't named, such as most elements' outer s, or in no orbital, as between the atoms. Most metals' empty p shells aren't projected on, so their neighbours' counts and shares take in part of that weight.", "The d shell of La is wide enough to take in part of the neighbours' states, so its weight in the filled states and at the Fermi level can be too high.", "The f shell of La is empty in the free atom, so its count is mixed in from other states, and its weight in the filled states and at the Fermi level depends much on the projection.", "These states are calculated without spin–orbit coupling, which would split Br 4p."], "structure": {"origin_choice": 2, "cell": {"a": 3.893, "b": 33.267, "c": 7.961}, "sites": [["La", "2a", 0.25, 0.25, 0.0515], ["La", "4e", 0.25, 0.1946, 0.4542], ["La", "4e", 0.25, 0.5093, 0.695], ["La", "4e", 0.25, 0.5957, 0.4132], ["La", "4e", 0.25, 0.6337, 0.847], ["B", "2b", 0.25, 0.75, 0.7244], ["B", "4e", 0.25, 0.0801, 0.3667], ["C", "4e", 0.25, 0.0434, 0.4726], ["C", "4e", 0.25, 0.1246, 0.3671], ["C", "4e", 0.25, 0.7068, 0.7692], ["Br", "2b", 0.25, 0.75, 0.2824], ["Br", "4e", 0.25, 0.1518, 0.8277], ["Br", "4e", 0.25, 0.5481, 0.074]], "relaxed_in": "r²SCAN", "starting_structure": "a calculated one from the Materials Project"}, "values": {"filled_shells": {"La 5d": {"electrons_per_atom": 1.9, "centre_eV": -3.2, "lower_mark_eV": -8.0, "upper_mark_eV": -0.6}, "La 4f": {"electrons_per_atom": 0.2, "centre_eV": -2.88, "lower_mark_eV": -5.9, "upper_mark_eV": -0.4}, "B 2p": {"electrons_per_atom": 2.2, "centre_eV": null, "lower_mark_eV": null, "upper_mark_eV": -2.4}, "C 2p": {"electrons_per_atom": 3.1, "centre_eV": -3.49, "lower_mark_eV": -5.9, "upper_mark_eV": -2.3}, "Br 4p": {"electrons_per_atom": 5.3, "centre_eV": -5.92, "lower_mark_eV": -6.6, "upper_mark_eV": -4.9}}, "states_at_the_fermi_level_per_eV_per_atom": 0.38, "mean_states_per_eV_per_atom_in_ranges_from_the_fermi_level": {"−1.5 to 0 eV": 0.2, "−0.3 to 0 eV": 0.16, "0 to 0.3 eV": 0.44, "0 to 1.5 eV": 0.8}, "shares_at_the_fermi_level_percent": {"La 5d": 63, "La 4f": 13, "C 2p": 8, "B 2p": 7, "Br 4p": 1, "the rest": 8}, "states_at_the_fermi_level_per_eV_per_atom_of_its_element": {"La 5d": 0.62, "La 4f": 0.12, "B 2p": 0.22, "C 2p": 0.12, "Br 4p": 0.023}}, "ground_state": {"method": "r²SCAN", "program": "our DFT code", "energy_above_hull_meV_per_atom": 0, "magnetic_order": "none"}, "notes_on_the_results": {"notes": ["Part of B 2p lies far down, among the s bands, which pull its lower mark down to −11.4 eV, and can pull its centre too, which comes out at −5.66 eV, so neither is given as a value.", "Within 1.5 eV of the Fermi level the density of states, per eV and atom and averaged over about 0.1 eV, is highest (2.09) at the upper end of that range. Unaveraged, it is under 0.002, as in a gap or a very light band, from about −2.13 to −1.48 eV."]}, "run_times": {"this_property": ["Our DFT code, r²SCAN single point with density of states (46 atoms, 135 k-points, 459-point k-mesh for the density of states): 8.0 min on 16 vCPUs (AMD EPYC)."]}}